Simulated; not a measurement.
{"formula": "RaCuAmS3", "space_group": "Cmcm", "property": "band gap", "method": {"name": "HSE06, without phonons or spin–orbit coupling", "program": "our DFT code", "known_error": "We have no test on such magnets, and in our tests on four magnetic dioxides of actinides HSE06 missed the measured gap by 0.3 eV on average."}, "notes": ["The least direct gap is taken within one spin.", "With americium this gap may depend on the code: in our one test, of its diiodide, VASP's was 0.4 eV narrower than our DFT code's.", "HSE06's band edges were sought on its k-mesh, at points where the ground state's bands lie at or near their edges, and where its own levels pointed to a narrower gap. So a place that symmetry doesn't fix is usually taken from those bands, and is only rough.", "HSE06 with spin–orbit coupling isn't set up here for magnets.", "Spin–orbit coupling, which is left out, splits a partly filled f shell, and may change this gap markedly.", "Coordinates of k are in the reciprocal axes of the conventional cell.", "The remaining notes are on the crystal's structure and ground state.", "Nearly all the compounds of Am and Ra from which the hull is built are copies of like elements' compounds, so a missing competing phase is likelier than usual.", "A partly filled 5f shell has several states in r²SCAN, and a calculation can end in one that is up to 0.1 eV per atom above the lowest, with another gap and another ranking of the magnetic orders. In our tests against measurement, r²SCAN bound trivalent americium too weakly, by about 0.8 eV for each Am atom, and tetravalent by 0.4. So it can make americium divalent where it really isn't.", "The ground state's moments on americium are the spins alone, without the orbital moments that spin–orbit coupling brings. In trivalent americium, the usual kind, the orbital moment cancels the spin, so americium may really have no moment.", "r²SCAN puts the filled 5f levels of americium too high and the empty ones too low, which can close a gap, and then makes its magnetic order unreliable.", "r²SCAN can give a metal moments that are too large, or that the real one lacks, and can choose the wrong order."], "caution": "The crystal's structure or ground state is in some doubt; see the notes after the results.", "structure": {"cell": {"a": 4.111, "b": 13.777, "c": 10.508}, "sites": [["Ra", "4c", 0, 0.2581, 0.25], ["Cu", "4c", 0, 0.5357, 0.25], ["Am", "4a", 0, 0, 0], ["S", "4c", 0, 0.9431, 0.25], ["S", "8f", 0, 0.3691, 0.5672]], "relaxed_in": "r²SCAN", "starting_structure": "a guess, made by putting other elements into another crystal's structure, with its cell estimated from like compounds, by learned potentials and a fit to DFT's volumes"}, "values": {"band_gap_eV": 1.19, "gap_type": "indirect", "valence_top_at": "Γ", "conduction_bottom_at": "near k = (0.45, 0.13, 0.5)", "least_direct_gap_eV": 1.75, "least_direct_gap_at": "zone-boundary point k = (0, 1, 0)", "band_gap_with_spin_orbit_eV": null}, "ground_state": {"method": "r²SCAN", "program": "our DFT code", "energy_above_hull_meV_per_atom": 0, "band_gap_eV": 0.0, "band_gap_with_spin_orbit_eV": 0.0, "magnetic_order": "ferromagnetic", "kind_of_order_is_decided_in_this_method": false}, "notes_on_the_results": {"notes": ["Both edges belong to the majority spin.", "The structure was relaxed as a metal's, since r²SCAN leaves it no gap.", "The remaining notes are on the crystal's structure and ground state.", "The magnetic order is undecided, since the lowest states are too close to rank with confidence.", "Spin–orbit coupling takes the ground state's density of states at the Fermi level from 0.44 to 0.57 per eV per atom."]}, "run_times": {"this_property": ["Our DFT code, HSE06 single point with band energies, 2 runs (12 atoms, 48 k-points, bands at 7 k-points, spin-polarised): 7.5 to 9.9 min each on 32 vCPUs (Intel Xeon).", "Our DFT code, PBEsol+U single point, 2 runs (12 atoms, 12 k-points, spin-polarised): 15 to 23 s each on 4 vCPUs (Intel Xeon).", "Our DFT code, PBEsol+U search for the lowest filling of the orbitals (12 atoms, 12 k-points, spin-polarised, light settings): 75 s on 4 vCPUs (Intel Xeon).", "Together these used 9.4 vCPU-hours."]}}